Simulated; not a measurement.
{"material": "α-In₂Se₃-type In₂S₃ (fourfold side up) on α-In₂Se₃-type In₂S₃ (fourfold side down), antiparallel, at +2% biaxial strain", "series": ["α-In₂Se₃-type In₂S₃ (fourfold side up) on α-In₂Se₃-type In₂S₃ (fourfold side down), antiparallel: the biaxial strain changes"], "method": "Plane-wave PAW DFT in VASP, with static nuclei and a dipole correction, for a free-standing stack. It's relaxed in r²SCAN+rVV10 at 380 eV and 12×12 k-points, and again in each of rev-vdW-DF2, optB86b-vdW and LDA, on that method's own lattice. The lattice is the lone layer's, with the stated strain (positive is tensile). HSE06-D3(BJ) gives single points on the r²SCAN+rVV10 structures, at 350 eV and 6×6 k-points. Levels are generalised Kohn–Sham ones, on the mesh and the lines of symmetry, or for HSE06 on its mesh and at the main method's edges and valleys. Spin–orbit coupling is left out unless it's named, and starts with spin were tried in r²SCAN+rVV10. Each layer's type of structure is assumed, and it may never have been made in that form. The whole upper layer is shifted along the cell's long diagonal, and at each shift only its mean place in the plane is held. Each stacking keeps its symmetry, which in the hollows is threefold. Barriers and stresses are read from a Fourier series through those energies and slopes. Real bilayers switch by moving their walls, so the barrier gives no coercive field. The FFT grids are set by hand, so that compared runs share them, and VASP warns wherever one is under its accurate size.", "definitions": "In the eclipsed stacking the facing anions lie over each other, and the hollow ones are a third and two thirds of the cell's long diagonal from it. A stacking's letters are its planes' sites from the bottom, with capitals for the anions and a space between layers. Two layers are parallel if the sites run the same way from the first plane of each to its second. The binding energy is against the layers alone on the same lattice, per area of one interface, and a spacing is between the facing planes of atoms. The potential's step is the electrostatic potential in the vacuum above less that below, and so is positive where the dipole points up. An electron's vacuum level is that much higher below than above. The polarisation is the dipole per area, which is ε₀ times the step. The moved electrons are those that cross the middle of a gap as the layers are put together.", "known_errors": ["Against measurements, r²SCAN+rVV10's mean absolute error, as a share of their mean, is 16% for the steps of BN's and four dichalcogenides' parallel stacks of 2 to 6 layers (chiefly Wang et al., arXiv:2108.07659, and Cao et al., arXiv:2407.20303; 14 values, mostly too low; 18% in changes between like cases, with 13 of 16 the right way; mark met); 2.8% for a BN bilayer's steps up to 1.7 GPa (arXiv:2609.30491; 5 values, mostly too high; 13% in changes between like cases, with 10 of 10 the right way; mark met); 6% for the splittings at K between the layers of WSe₂ (2 values; 36% in changes between like cases, with 1 of 1 the right way; mark met); 7% for bilayers' shear modes (10 values, mostly too low; 29% in changes between like cases, with 4 of 4 the right way; mark met); 6% for their breathing modes (7 values, mostly too low; 48% in changes between like cases, with 5 of 5 the right way; mark met); 51% for a shear wall's width in WS₂ (Weston et al., arXiv:1911.12664, who don't define it; 1 value, too high; mark missed); 0.3% for hexagonal layers' lattice constants, against their bulk crystals' (11 values, mostly too high; 2.2% in changes between like cases, with 53 of 53 the right way; mark met); 1.6% for the distances between layers' middles, against their bulk crystals' (13 values, mostly too high; 3.4% in changes between like cases, with 67 of 67 the right way; mark met). The marks are our own, and were set beforehand.", "Barriers and binding energies weren't checked against measurements. In an early sample of these bilayers, the bridge's energy differs from the RPA's by 6% (40 cases, and 30% at worst) in r²SCAN+rVV10, and by 77% (40 cases, mostly above, and 124% at worst) in HSE06-D3(BJ). Neither the RPA nor HSE06-D3(BJ) has its own spacings, on which that energy depends steeply.", "The LDA has no long-range dispersion. Its binding energies in an early sample of bilayers differ from r²SCAN+rVV10's by 34% (144 cases, mostly below, and 50% at worst).", "In an early sample, Quantum ESPRESSO differs from VASP by 7% (47 cases, mostly below, and at worst −9.9 against +1.9 mV) in the step, and 11% (56 cases, mostly below, and 18% at worst) in the bridge's energy. Each such percentage is the sum of the differences' sizes over the sum of the values'. A later case can differ by more than the sample's worst.", "A Janus layer's own step differs between the codes through Quantum ESPRESSO's potentials, which were made for PBE. In one MoSSe layer its step is 11% under VASP's with PseudoDojo's and 5% over with SG15's, while harder potentials move VASP's by under 2%.", "Band edges and gaps weren't checked against measurements. These methods' gaps, HSE06's included, are usually under a free layer's quasiparticle gap.", "Sliding needn't be the easiest way out of a hollow, since a layer of this type can also change into its β form. "], "layers_from_the_bottom": [{"layer": "α-In₂Se₃-type In₂S₃ (fourfold side down)", "structure": "of α-In₂Se₃'s type", "r²SCAN+rVV10": {"own_lattice_constant_A": 3.868, "strain_percent": 2.0, "size_of_its_own_step_V": 1.599}}, {"layer": "α-In₂Se₃-type In₂S₃ (fourfold side up)", "structure": "of α-In₂Se₃'s type", "r²SCAN+rVV10": {"own_lattice_constant_A": 3.868, "strain_percent": 2.0, "size_of_its_own_step_V": 1.599}}], "symmetry": "The two hollow stackings are each other's mirror images, with the same energy and opposite dipoles. So only the first is listed, and the bridge and the eclipsed stacking have no vertical dipole.", "lattice_constant_A": {"r²SCAN+rVV10": 3.945, "rev-vdW-DF2": 3.968, "optB86b-vdW": 3.96, "LDA": 3.901}, "binding_energy_in_the_lower_hollow_meV_per_A2": {"r²SCAN+rVV10": 16.28, "LDA": 10.79}, "stackings": {"first hollow": {"sites": "AbBcA BaCcB", "spacing_A": {"r²SCAN+rVV10": 2.936, "rev-vdW-DF2": 2.842, "optB86b-vdW": 2.843, "LDA": 2.708}, "potential's_step_mV": {"r²SCAN+rVV10": -12.3, "rev-vdW-DF2": 4.0, "optB86b-vdW": 3.0, "LDA": 10.2, "HSE06-D3(BJ)": -21.3}, "upward_force_left_on_the_upper_layer_eV_per_A_per_cell": {"HSE06-D3(BJ)": -0.078}, "electrons_moved_up_1e12_per_cm2": {"r²SCAN+rVV10": [-0.27]}, "rise_of_the_mean_potential_at_the_atoms_between_the_layers_mV": {"r²SCAN+rVV10": -12.1, "rev-vdW-DF2": 4.3, "rev-vdW-DF2 with spin–orbit coupling": 4.5, "optB86b-vdW": 3.0, "LDA": 10.6, "HSE06": -21.1}, "shear_mode_of_rigid_layers_per_cm": {"r²SCAN+rVV10": 16.4, "rev-vdW-DF2": 16.5, "optB86b-vdW": 16.6, "LDA": 17.8}, "breathing_mode_of_rigid_layers_per_cm": {"r²SCAN+rVV10": 26.4, "rev-vdW-DF2": 26.4, "optB86b-vdW": 26.5, "LDA": 28.0}, "gap_eV": {"r²SCAN+rVV10": 1.173, "rev-vdW-DF2": 0.655, "rev-vdW-DF2 with spin–orbit coupling": 0.651, "optB86b-vdW": 0.706, "LDA": 0.609, "HSE06": 1.662}, "valence_and_conduction_edges_against_the_vacuum_above_eV": {"r²SCAN+rVV10": [-5.631, -4.459], "rev-vdW-DF2": [-5.601, -4.946], "rev-vdW-DF2 with spin–orbit coupling": [-5.596, -4.945], "optB86b-vdW": [-5.566, -4.859], "LDA": [-5.428, -4.82], "HSE06": [-5.955, -4.293]}, "their_places": {"r²SCAN+rVV10": ["0.41 of the way from Γ to K, with 50% and 50% on the layers from the bottom", "Γ, with 54% and 46% on the layers from the bottom"], "rev-vdW-DF2 with spin–orbit coupling": ["0.44 of the way from Γ to K, with 50% and 50% on the layers from the bottom", "Γ, with 51% and 49% on the layers from the bottom"], "HSE06": ["0.41 of the way from Γ to K, with 49% and 51% on the layers from the bottom", "Γ, with 56% and 44% on the layers from the bottom"]}}, "bridge": {"sites": "midway between the hollows", "energy_over_the_first_hollow_meV_per_cell": {"r²SCAN+rVV10": 25.18, "LDA": 27.35, "HSE06-D3(BJ)": 35.95}, "spacing_A": {"r²SCAN+rVV10": 3.102, "LDA": 2.879}, "upward_force_left_on_the_upper_layer_eV_per_A_per_cell": {"HSE06-D3(BJ)": -0.078}}, "eclipsed": {"sites": "AbBcA AcBbA", "energy_over_the_first_hollow_meV_per_cell": {"r²SCAN+rVV10": 106.25, "optB86b-vdW": 114.1, "LDA": 99.9, "HSE06-D3(BJ)": 155.26}, "spacing_A": {"r²SCAN+rVV10": 3.808, "rev-vdW-DF2": 3.706, "optB86b-vdW": 3.703, "LDA": 3.665}, "upward_force_left_on_the_upper_layer_eV_per_A_per_cell": {"HSE06-D3(BJ)": -0.071}}}, "sliding_between_the_hollows": {"change_in_the_step_from_the_first_to_the_second_mV": {"r²SCAN+rVV10": 24.6, "rev-vdW-DF2": -8.0, "optB86b-vdW": -6.1, "LDA": -20.4, "HSE06-D3(BJ)": 42.6}, "half_the_change_in_polarisation_pC_per_m": {"r²SCAN+rVV10": 0.109, "rev-vdW-DF2": 0.035, "optB86b-vdW": 0.027, "LDA": 0.09, "HSE06-D3(BJ)": 0.189}, "methods_agree_on_that_change's_sign": "no", "barrier_from_the_lower_hollow_meV_per_cell": {"r²SCAN+rVV10": 25.18, "LDA": 27.35}, "barrier_from_the_lower_hollow_meV_per_A2": {"r²SCAN+rVV10": 1.868, "LDA": 2.075}, "largest_shear_stress_out_of_the_lower_hollow_MPa": {"r²SCAN+rVV10": 409.0, "optB86b-vdW": 425.0, "LDA": 462.0}}, "lone_wall_between_opposite_domains": {"model": "These are worked out from each method's sliding curve and the layer's stiffness, by the continuum Frenkel–Kontorova model of two flat sheets that share the strain, and not from a cell with a wall in it. A shear wall runs along the slip, and a tensile one across it. The width is the slip over its steepest gradient.", "layer's_C11_and_C12_N_per_m": {"r²SCAN+rVV10": [76.2, 30.0], "rev-vdW-DF2": [67.1, 26.1], "optB86b-vdW": [68.0, 26.6], "LDA": [74.3, 27.4]}, "shear_wall's_energy_eV_per_nm": {"r²SCAN+rVV10": 0.76, "rev-vdW-DF2": 0.725, "optB86b-vdW": 0.73, "LDA": 0.807}, "shear_wall's_width_nm": {"r²SCAN+rVV10": 3.16, "rev-vdW-DF2": 2.97, "optB86b-vdW": 2.96, "LDA": 2.99}, "tensile_wall's_energy_eV_per_nm": {"r²SCAN+rVV10": 1.381, "rev-vdW-DF2": 1.313, "optB86b-vdW": 1.323, "LDA": 1.437}, "tensile_wall's_width_nm": {"r²SCAN+rVV10": 5.74, "rev-vdW-DF2": 5.37, "optB86b-vdW": 5.36, "LDA": 5.32}}, "r²SCAN+rVV10_along_the_long_diagonal": {"shift_from_the_eclipsed_stacking_A": [0.0, 1.139, 2.278, 2.847, 3.416], "energy_meV_per_cell": [106.25, 64.2, 0.0, 12.92, 25.18], "spacing_A": [3.808, 3.309, 2.936, 3.008, 3.102], "potential's_step_mV": [0.0, -5.0, -12.3, -4.5, 0.0]}, "r²SCAN+rVV10_structure_in_the_first_hollow": {"cell_A": [[3.4165, -1.9725, 0.0], [3.4165, 1.9725, 0.0], [0.0, 0.0, 30.0]], "fractional_positions": {"S": "0.0000 0.0000 0.2426; 0.3333 0.3333 0.3588; 0.0000 0.0000 0.4511; 0.3333 0.3333 0.5489; 0.6667 0.6667 0.6412; 0.3333 0.3333 0.7574", "In": "0.3333 0.3333 0.2793; 0.6667 0.6667 0.4124; 0.0000 0.0000 0.5876; 0.6667 0.6667 0.7207"}}, "run_times": ["r²SCAN+rVV10 relaxation in VASP, 4 runs (5 atoms): 184 to 280 s each on 8 vCPUs (AMD EPYC).", "r²SCAN+rVV10 relaxation in VASP, 4 runs (5 to 10 atoms): 555 to 682 s each on 16 vCPUs (AMD EPYC, Intel Xeon).", "r²SCAN+rVV10 relaxation in VASP, 4 runs (10 atoms): 715 to 1,727 s each on 32 vCPUs (AMD EPYC, Intel Xeon).", "r²SCAN+rVV10 single point and bands in VASP (10 atoms): 361 s on 32 vCPUs (AMD EPYC).", "r²SCAN+rVV10 single points in VASP (10 atoms): 1,396 s on 16 vCPUs (AMD EPYC).", "rev-vdW-DF2 relaxation in VASP, 7 runs (5 to 10 atoms): 117 to 571 s each on 8 vCPUs (AMD EPYC, Intel Xeon).", "rev-vdW-DF2 relaxation in VASP, 3 runs (10 atoms): 407 to 1,298 s each on 16 vCPUs (AMD EPYC).", "rev-vdW-DF2 single point and bands in VASP (10 atoms): 167 s on 16 vCPUs (AMD EPYC).", "rev-vdW-DF2 single point and bands with spin–orbit coupling in VASP (10 atoms): 748 s on 32 vCPUs (AMD EPYC).", "rev-vdW-DF2 single points in VASP (10 atoms): 882 s on 8 vCPUs (AMD EPYC).", "optB86b-vdW relaxation in VASP, 7 runs (5 to 10 atoms): 68 to 438 s each on 8 vCPUs (AMD EPYC, Intel Xeon).", "optB86b-vdW relaxation in VASP, 3 runs (10 atoms): 632 to 1,320 s each on 16 vCPUs (AMD EPYC, Intel Xeon).", "optB86b-vdW single point and bands in VASP (10 atoms): 221 s on 16 vCPUs (AMD EPYC).", "optB86b-vdW single points in VASP (10 atoms): 500 s on 8 vCPUs (AMD EPYC).", "LDA relaxation in VASP, 7 runs (5 to 10 atoms): 60 to 284 s each on 8 vCPUs (AMD EPYC, Intel Xeon).", "LDA relaxation in VASP, 3 runs (10 atoms): 429 to 810 s each on 16 vCPUs (AMD EPYC, Intel Xeon).", "LDA single point and bands in VASP (10 atoms): 266 s on 16 vCPUs (AMD EPYC).", "LDA single points in VASP (10 atoms): 685 s on 8 vCPUs (AMD EPYC).", "HSE06-D3(BJ) single point in VASP, 3 runs (10 atoms): 762 to 1,363 s each on 32 vCPUs (AMD EPYC, Intel Xeon).", "r²SCAN+rVV10 single points with spin in VASP (10 atoms): 731 s on 16 vCPUs (AMD EPYC).", "r²SCAN+rVV10 single points of the layers, together and alone, in VASP (10 atoms): 438 s on 16 vCPUs (AMD EPYC)."]}